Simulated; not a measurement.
{"subject": "A step of wet etching: the Si–O bond of Si(OH)₃–OH, attacked in water by H₂F₃⁻, with 3 further water molecules", "context": "The molecule can be a dissolved product of etching. The etchant is met in concentrated HF. Clusters and etchants are crossed systematically, so this needn't be a workable etch, and one step's rate isn't a film's etch rate.", "cluster_smiles": "O[Si:1](O)(O)[OH:2]", "etchant_smiles": "[F-:3].F.F", "numbered_atoms": "1 is the centre, 2 leaves it, and 3 or an atom like it attacks. Protons on N, O, S and halogens are free to move, so the names are of the starting forms.", "total_charge": -1, "method": {"search": "A learned potential (OrbMol-v2), with a correction for the solvent that we fitted to DFT, searched at random for the complexes, intermediates and saddles, with protons passing directly or by way of the other molecules. It kept only paths on which the named etchant breaks the named bond, though a water may bind the centre too, and which leave the cluster's other bonds whole. So an attack by another of the molecules, on another bond or on a capping group may be faster. Most of that search ran on a quicker network that we taught to copy the potential, which then refined the lowest. All structures are closed shells, so no path by way of radicals, or of the solid's own electrons and holes, was searched.", "structures_and_vibrations": "B3LYP-D4 in PySCF, in a C-PCM continuum of water with SMD's radii (but at least 2 Å for metals), then converged the lowest candidates, followed each saddle downhill to both its ends by relaxations in short steps, and gave the vibrations, by differences of its forces. Its basis is def2-SVP on H to F, and def2-TZVP on heavier atoms without the main groups' f functions, with diffuse functions on N, chalcogens and halogens. Every structure, vibration and energy here is from DFT or beyond. ", "energies": "Final energies are single points by PySCF, in the def2-TZVPD basis with density fitting, in SMD's continuum of water at 25 °C, with SMD18's radii for Br and I and at least 2 Å for each metal. Elements past Kr have def2's scalar-relativistic core potentials, and there is no other relativity, no spin–orbit coupling and no counterpoise correction. The second continuum is C-PCM, with 1.2 times the van der Waals radii (1.32 Å for H, and at least 2.4 Å for metals) and no surface tensions. The values in a vacuum are on the same structures. There most ions with two or more negative charges don't bind their last electrons, which only the basis holds in. CCSD(T) is a composite estimate of its basis limit in a vacuum, with ωB97M-V's solvation energy added: Hartree–Fock in quadruple zeta, MP2's correlation extrapolated from triple and quadruple zeta (both by PySCF), and Psi4's DLPNO-CCSD(T) less its local MP2 in triple zeta, with its normal cut-offs, but for a tight one on pairs and looser ones on triples. The bases are jun-cc-pV(n+d)Z for H, B to F and Al to Cl, cc-pwCVnZ for the d block, and aug-cc-pwCVnZ less its highest diffuse shell for the heavier p block, with core potentials from Cu on. The d block's outer cores and the heavier p block's d shells are correlated, and other cores are frozen. On 14 small reactions of ours, the local approximation was 0.014 eV (0.6% of their mean size) from canonical CCSD(T) on average, and at most 0.04 eV (3%), and bound every complex a little too weakly.", "charges_and_bond_orders": "Charges, Wiberg's bond orders (both in intrinsic atomic orbitals) and frontier levels are ωB97M-V's in SMD. Atoms are numbered by their lines in that point's own structure, and angles are in degrees.", "free_energies": "A free energy adds to each method's energy the zero-point and thermal terms of a rigid rotor and harmonic oscillator, with Grimme's free-rotor entropy for soft modes, at 1 mol/L. Each state is the lowest arrangement that was found for it, with no symmetry number or entropy of conformers, so values are for one bond. Changes of conformer and of hydrogen bonds, the moves of protons away from an intermediate's centre or within the reactants' and products' complexes, and a metal's uptake of water are all taken to be fast.", "barriers_and_rates": "The barrier is the largest rise in free energy along the path, from the separate reactants, their complex, or any intermediate that is reached before that rise's top. B3LYP-D4, with estimated thermal terms, judges which minima off the path are so reached. But where such a minimum seemed deep enough to raise the barrier, and its way in lay within about 30 kJ/mol of that top, ωB97M-V at 25 °C settles it for all methods. Every method's barrier is along the path that is lowest by ωB97M-V, which needn't be its own lowest. Rates are Eyring's, with no tunnelling or recrossing. The continuum is that of pure water at 25 °C at every temperature, which is a rough stand-in for a hot or concentrated bath, and its own entropy is counted in the energy. Bringing molecules together costs a gas's entropy here, so a barrier from the separate reactants probably grows too fast with temperature, by roughly 15 kJ/mol in 100 K, and these rates give no reliable activation energy."}, "known_errors": "These calculations missed their check against measurements, in every method. On 31 measured rates of molecules in water, ωB97M-V's barriers are 13 kJ/mol (17%) off on average, which is over a hundredfold in rate. It orders 49 of 53 clearly different pairs of molecules' rates rightly, but its differences are about as far off as the measured ones are large. Against 19 etch rates of Si, Ge and their compounds, each taken as one site's barrier, it's 27 kJ/mol (30%) off, and orders only 16 of 21 clear pairs rightly, so it doesn't predict selectivities. Its 22 activation energies are 30 kJ/mol (51%) too low on average. No molecule tested an oxidation, fluoride's attack on Si, or any bond of Si or Ge but Si–O, and nothing tested HfO₂, ZrO₂, a low-k film or any III–V compound but AlN. For Si–O bonds, ωB97M-V's barriers are 13 kJ/mol (19%) too high on average for four methylsiloxanes with H₃O⁺ and OH⁻, but 30 (30%) too low against six etch rates of silica. In our own tests, three new searches in place of the one, with an earlier and less thorough way of following them up, moved 102 barriers by 4 kJ/mol (6%) on average, 13 of them by over 10, and by at most 26. Converging and vibrating the structures again in a triple-zeta basis on every atom moved 21 smaller cases' barriers by 1.2 kJ/mol (1.4%) on average, and by at most 4. The forces leave out the grid's response. Adding it, on a finer grid, moved 34 structures' free energies by 0.3 kJ/mol on average (0.4% of a typical barrier), and by at most 3.", "separate_reactants": {"about": "The zero of every level is the cluster alone at 1 mol/L, and the etchant together with its waters at 1 mol/L, each in the continuum.", "cluster": {"centre": "Si2", "centre's_charge": 1.97, "centre's_neighbours": [{"atoms": "Si2–O5", "group": "OH, which leaves", "length_ang": 1.635, "bond_order": 0.75, "charge": -0.92, "hydrogen_bonds_accepted": 0}, {"atoms": "Si2–O1", "group": "OH", "length_ang": 1.635, "bond_order": 0.75, "charge": -0.92, "hydrogen_bonds_accepted": 0, "angle_from_the_leaving_atom": 114}, {"atoms": "Si2–O3", "group": "OH", "length_ang": 1.635, "bond_order": 0.75, "charge": -0.92, "hydrogen_bonds_accepted": 0, "angle_from_the_leaving_atom": 101}, {"atoms": "Si2–O4", "group": "OH", "length_ang": 1.635, "bond_order": 0.75, "charge": -0.92, "hydrogen_bonds_accepted": 0, "angle_from_the_leaving_atom": 114}], "highest_filled_eV": -11.397, "lowest_empty_eV": 0.559}, "etchant_with_its_waters": {"molecules": "HF₂⁻ + HF + 3 H₂O", "highest_filled_eV": -11.493}}, "mechanism": "associative: the centre takes a new group, and the bond breaks afterwards", "lowest_path_found": [{"point": "the reactants' complex", "molecules": "SiH₄O₄ + 2 F⁻ + HF + H₃O⁺ + 2 H₂O", "free_energy_at_25_C_kJ_per_mol": {"ωB97M-V": 16.3, "PBE0-D3(BJ)": 9.1, "r²SCAN-D4": -1.4, "LC-ωPBE-D3(BJ)": 18.8, "CCSD(T)": 24.0}, "energy_without_thermal_terms_by_ωB97M-V_kJ_per_mol": -53.2, "centre": "Si2", "centre's_charge": 1.94, "centre's_neighbours": [{"atoms": "Si2–O5", "group": "OH, which leaves", "length_ang": 1.641, "bond_order": 0.73, "charge": -0.92, "hydrogen_bonds_accepted": 1}, {"atoms": "Si2–O1", "group": "OH", "length_ang": 1.637, "bond_order": 0.75, "charge": -0.92, "hydrogen_bonds_accepted": 0, "angle_from_the_leaving_atom": 108}, {"atoms": "Si2–O3", "group": "OH", "length_ang": 1.638, "bond_order": 0.75, "charge": -0.94, "hydrogen_bonds_accepted": 0, "angle_from_the_leaving_atom": 108}, {"atoms": "Si2–O4", "group": "OH", "length_ang": 1.631, "bond_order": 0.77, "charge": -0.96, "hydrogen_bonds_accepted": 0, "angle_from_the_leaving_atom": 111}]}, {"point": "saddle 1", "what": "Between the two ends of its descents, Si2–F6 forms and H19 moves from F7 to O5.", "unstable_mode_per_cm": "183i", "that_mode_mostly_changes": ["Si2–F6"], "free_energy_at_25_C_kJ_per_mol": {"ωB97M-V": 45.7, "PBE0-D3(BJ)": 54.4, "r²SCAN-D4": 45.2, "LC-ωPBE-D3(BJ)": 54.7, "CCSD(T)": 48.3, "ωB97M-V in C-PCM": 51.9}, "energy_without_thermal_terms_by_ωB97M-V_kJ_per_mol": -10.4, "centre": "Si2", "centre's_charge": 1.91, "centre's_neighbours": [{"atoms": "Si2–O5", "group": "OH, which leaves", "length_ang": 1.701, "bond_order": 0.6, "charge": -0.85, "hydrogen_bonds_accepted": 1}, {"atoms": "Si2–O1", "group": "OH", "length_ang": 1.649, "bond_order": 0.74, "charge": -0.92, "hydrogen_bonds_accepted": 0, "angle_from_the_leaving_atom": 97}, {"atoms": "Si2–O3", "group": "OH", "length_ang": 1.648, "bond_order": 0.74, "charge": -0.92, "hydrogen_bonds_accepted": 0, "angle_from_the_leaving_atom": 95}, {"atoms": "Si2–O4", "group": "OH", "length_ang": 1.649, "bond_order": 0.72, "charge": -0.91, "hydrogen_bonds_accepted": 1, "angle_from_the_leaving_atom": 103}, {"atoms": "Si2–F6", "group": "F", "length_ang": 2.198, "bond_order": 0.22, "charge": -0.63, "hydrogen_bonds_accepted": 1, "angle_from_the_leaving_atom": 174}], "other_changing_bonds": [{"atoms": "O5–H19", "length_ang": 1.372, "bond_order": 0.28}, {"atoms": "F7–H19", "length_ang": 1.03, "bond_order": 0.53}], "other_imaginary_modes_counted_as_real_per_cm": ["43i"]}, {"point": "intermediate 1", "what": "an adduct", "molecules": "SiH₅O₄F + HF₂⁻ + 3 H₂O", "free_energy_at_25_C_kJ_per_mol": {"ωB97M-V": 14.0, "PBE0-D3(BJ)": 22.3, "r²SCAN-D4": 11.0, "LC-ωPBE-D3(BJ)": 24.7, "CCSD(T)": 13.7, "ωB97M-V in C-PCM": 19.7}, "energy_without_thermal_terms_by_ωB97M-V_kJ_per_mol": -64.4, "note": "It's the same molecule as intermediate 3, but for its conformer and any protons away from the centre, with a like group named as the one that leaves. So no saddle need be crossed between them.", "centre": "Si2", "centre's_charge": 1.92, "centre's_neighbours": [{"atoms": "Si2–O5", "group": "OH₂, which leaves", "length_ang": 1.893, "bond_order": 0.39, "charge": -0.73, "hydrogen_bonds_accepted": 0}, {"atoms": "Si2–O1", "group": "OH", "length_ang": 1.669, "bond_order": 0.7, "charge": -0.93, "hydrogen_bonds_accepted": 0, "angle_from_the_leaving_atom": 84}, {"atoms": "Si2–O3", "group": "OH", "length_ang": 1.65, "bond_order": 0.74, "charge": -0.94, "hydrogen_bonds_accepted": 0, "angle_from_the_leaving_atom": 91}, {"atoms": "Si2–O4", "group": "OH", "length_ang": 1.681, "bond_order": 0.67, "charge": -0.89, "hydrogen_bonds_accepted": 1, "angle_from_the_leaving_atom": 88}, {"atoms": "Si2–F6", "group": "F", "length_ang": 1.704, "bond_order": 0.51, "charge": -0.65, "hydrogen_bonds_accepted": 0, "angle_from_the_leaving_atom": 177}]}, {"point": "saddle 2", "what": "Between the two ends of its descents, Si2–O5 breaks.", "unstable_mode_per_cm": "148i", "that_mode_mostly_changes": ["Si2–O5"], "free_energy_at_25_C_kJ_per_mol": {"ωB97M-V": 19.3, "PBE0-D3(BJ)": 29.2, "r²SCAN-D4": 19.3, "LC-ωPBE-D3(BJ)": 32.0, "ωB97M-V in C-PCM": 24.5}, "energy_without_thermal_terms_by_ωB97M-V_kJ_per_mol": -50.2, "centre": "Si2", "centre's_charge": 1.95, "centre's_neighbours": [{"atoms": "Si2–O5", "group": "OH₂, which leaves", "length_ang": 2.238, "bond_order": 0.23, "charge": -0.76, "hydrogen_bonds_accepted": 0}, {"atoms": "Si2–O1", "group": "OH", "length_ang": 1.647, "bond_order": 0.74, "charge": -0.92, "hydrogen_bonds_accepted": 0, "angle_from_the_leaving_atom": 82}, {"atoms": "Si2–O3", "group": "OH", "length_ang": 1.651, "bond_order": 0.73, "charge": -0.92, "hydrogen_bonds_accepted": 0, "angle_from_the_leaving_atom": 81}, {"atoms": "Si2–O4", "group": "OH", "length_ang": 1.641, "bond_order": 0.74, "charge": -0.91, "hydrogen_bonds_accepted": 1, "angle_from_the_leaving_atom": 86}, {"atoms": "Si2–F6", "group": "F", "length_ang": 1.653, "bond_order": 0.55, "charge": -0.63, "hydrogen_bonds_accepted": 0, "angle_from_the_leaving_atom": 177}]}, {"point": "the products' complex", "molecules": "SiH₃O₃F + HF₂⁻ + 4 H₂O", "free_energy_at_25_C_kJ_per_mol": {"ωB97M-V": -11.7, "PBE0-D3(BJ)": -12.8, "r²SCAN-D4": -19.0, "LC-ωPBE-D3(BJ)": -3.3, "CCSD(T)": -13.4, "ωB97M-V in C-PCM": -9.4}, "energy_without_thermal_terms_by_ωB97M-V_kJ_per_mol": -80.0, "centre": "Si2", "centre's_charge": 1.99, "centre's_neighbours": [{"atoms": "Si2–O5", "group": "OH₂, which leaves", "length_ang": 3.665, "bond_order": 0, "charge": -0.78, "hydrogen_bonds_accepted": 1}, {"atoms": "Si2–O1", "group": "OH", "length_ang": 1.621, "bond_order": 0.79, "charge": -0.95, "hydrogen_bonds_accepted": 0}, {"atoms": "Si2–O3", "group": "OH", "length_ang": 1.619, "bond_order": 0.79, "charge": -0.95, "hydrogen_bonds_accepted": 0}, {"atoms": "Si2–O4", "group": "OH", "length_ang": 1.628, "bond_order": 0.76, "charge": -0.93, "hydrogen_bonds_accepted": 1}, {"atoms": "Si2–F6", "group": "F", "length_ang": 1.613, "bond_order": 0.61, "charge": -0.59, "hydrogen_bonds_accepted": 0}]}], "barrier": {"at_25_C_kJ_per_mol": {"ωB97M-V": 45.7, "PBE0-D3(BJ)": 54.4, "r²SCAN-D4": 46.6, "LC-ωPBE-D3(BJ)": 54.7, "CCSD(T)": 48.3, "ωB97M-V in C-PCM": 51.9}, "range_over_the_methods_kJ_per_mol": 9.0, "that_range_as_percent_of_ωB97M-V's_barrier": 20, "by_ωB97M-V_it_runs": "from the separate reactants to saddle 1", "its_parts_by_ωB97M-V_kJ_per_mol": {"energy_in_a_vacuum": -29.6, "the_continuum": 19.2, "zero_point_energy": 7.8, "thermal_enthalpy": 2.9, "minus_T_times_entropy": 45.4}, "the_same_rise_by_the_structures'_B3LYP-D4_kJ_per_mol": 54.6}, "rates": [{"celsius": 25, "barrier_by_ωB97M-V_kJ_per_mol": 45.7, "log10_of_the_rate_per_second_with_1_mol_per_L_of_etchant": {"ωB97M-V": 4.8, "PBE0-D3(BJ)": 3.3, "r²SCAN-D4": 4.6, "LC-ωPBE-D3(BJ)": 3.2, "CCSD(T)": 4.3, "ωB97M-V in C-PCM": 3.7}, "log10_of_the_dilute_rate_constant_from_the_separate_reactants_by_ωB97M-V_L_per_mol_s": 4.8}, {"celsius": 80, "barrier_by_ωB97M-V_kJ_per_mol": 54.8, "log10_of_the_rate_per_second_with_1_mol_per_L_of_etchant": {"ωB97M-V": 4.8, "PBE0-D3(BJ)": 3.5, "r²SCAN-D4": 4.8, "LC-ωPBE-D3(BJ)": 3.4, "CCSD(T)": 4.4, "ωB97M-V in C-PCM": 3.8}}], "another_path": {"mechanism": "associative: the centre takes a new group, and the bond breaks afterwards", "points": ["the reactants' complex", {"point": "saddle 3", "what": "Between the two ends of its descents, Si2–F6 forms.", "unstable_mode_per_cm": "184i", "that_mode_mostly_changes": ["Si2–F6"], "free_energy_at_25_C_kJ_per_mol": {"ωB97M-V": 48.5, "PBE0-D3(BJ)": 50.5, "r²SCAN-D4": 39.0, "LC-ωPBE-D3(BJ)": 55.8, "CCSD(T)": 56.7, "ωB97M-V in C-PCM": 54.9}, "energy_without_thermal_terms_by_ωB97M-V_kJ_per_mol": -25.1, "centre": "Si2", "centre's_charge": 1.92, "centre's_neighbours": [{"atoms": "Si2–O5", "group": "OH, which leaves", "length_ang": 1.649, "bond_order": 0.74, "charge": -0.92, "hydrogen_bonds_accepted": 0}, {"atoms": "Si2–O1", "group": "OH", "length_ang": 1.665, "bond_order": 0.69, "charge": -0.94, "hydrogen_bonds_accepted": 0, "angle_from_the_leaving_atom": 102}, {"atoms": "Si2–O3", "group": "OH", "length_ang": 1.661, "bond_order": 0.7, "charge": -0.89, "hydrogen_bonds_accepted": 1, "angle_from_the_leaving_atom": 116}, {"atoms": "Si2–O4", "group": "OH", "length_ang": 1.661, "bond_order": 0.69, "charge": -0.89, "hydrogen_bonds_accepted": 1, "angle_from_the_leaving_atom": 117}, {"atoms": "Si2–F6", "group": "F", "length_ang": 2.245, "bond_order": 0.2, "charge": -0.7, "hydrogen_bonds_accepted": 1, "angle_from_the_leaving_atom": 81}]}, {"point": "intermediate 2", "what": "an adduct", "molecules": "SiH₄O₄F⁻ + 2 HF + 3 H₂O", "free_energy_at_25_C_kJ_per_mol": {"ωB97M-V": 31.5, "PBE0-D3(BJ)": 35.9, "r²SCAN-D4": 29.4, "LC-ωPBE-D3(BJ)": 37.6, "CCSD(T)": 29.8, "ωB97M-V in C-PCM": 31.0}, "energy_without_thermal_terms_by_ωB97M-V_kJ_per_mol": -39.9, "centre": "Si2", "centre's_charge": 1.92, "centre's_neighbours": [{"atoms": "Si2–O5", "group": "OH, which leaves", "length_ang": 1.772, "bond_order": 0.53, "charge": -0.85, "hydrogen_bonds_accepted": 1}, {"atoms": "Si2–O1", "group": "OH", "length_ang": 1.692, "bond_order": 0.66, "charge": -0.89, "hydrogen_bonds_accepted": 1, "angle_from_the_leaving_atom": 91}, {"atoms": "Si2–O3", "group": "OH", "length_ang": 1.691, "bond_order": 0.66, "charge": -0.88, "hydrogen_bonds_accepted": 1, "angle_from_the_leaving_atom": 90}, {"atoms": "Si2–O4", "group": "OH", "length_ang": 1.676, "bond_order": 0.7, "charge": -0.93, "hydrogen_bonds_accepted": 0, "angle_from_the_leaving_atom": 91}, {"atoms": "Si2–F6", "group": "F", "length_ang": 1.731, "bond_order": 0.48, "charge": -0.66, "hydrogen_bonds_accepted": 0, "angle_from_the_leaving_atom": 179}]}, {"point": "saddle 4", "what": "Between the two ends of its descents, H18 moves from O11 to O1.", "unstable_mode_per_cm": "415i", "that_mode_mostly_changes": ["O1–H18", "O11–H18"], "free_energy_at_25_C_kJ_per_mol": {"ωB97M-V": 29.2, "PBE0-D3(BJ)": 32.5, "r²SCAN-D4": 18.4, "LC-ωPBE-D3(BJ)": 35.8, "CCSD(T)": 32.9, "ωB97M-V in C-PCM": 38.1}, "energy_without_thermal_terms_by_ωB97M-V_kJ_per_mol": -44.4, "note": "By ωB97M-V, with the thermal terms, it lies under a neighbouring minimum, and so is no barrier from that side.", "centre": "Si2", "centre's_charge": 1.92, "centre's_neighbours": [{"atoms": "Si2–O5", "group": "OH, which leaves", "length_ang": 1.669, "bond_order": 0.69, "charge": -0.91, "hydrogen_bonds_accepted": 1}, {"atoms": "Si2–O1", "group": "OH", "length_ang": 1.812, "bond_order": 0.47, "charge": -0.81, "hydrogen_bonds_accepted": 1, "angle_from_the_leaving_atom": 91}, {"atoms": "Si2–O3", "group": "OH", "length_ang": 1.675, "bond_order": 0.71, "charge": -0.93, "hydrogen_bonds_accepted": 0, "angle_from_the_leaving_atom": 122}, {"atoms": "Si2–O4", "group": "OH", "length_ang": 1.69, "bond_order": 0.66, "charge": -0.89, "hydrogen_bonds_accepted": 1, "angle_from_the_leaving_atom": 118}, {"atoms": "Si2–F7", "group": "F", "length_ang": 1.724, "bond_order": 0.49, "charge": -0.66, "hydrogen_bonds_accepted": 0, "angle_from_the_leaving_atom": 90}], "other_changing_bonds": [{"atoms": "O1–H18", "length_ang": 1.264, "bond_order": 0.37}, {"atoms": "O11–H18", "length_ang": 1.159, "bond_order": 0.47}]}, {"point": "intermediate 3", "what": "an adduct", "molecules": "SiH₅O₄F + HF₂⁻ + 3 H₂O", "free_energy_at_25_C_kJ_per_mol": {"ωB97M-V": 13.5, "PBE0-D3(BJ)": 21.6, "r²SCAN-D4": 10.6, "LC-ωPBE-D3(BJ)": 24.0, "CCSD(T)": 13.4, "ωB97M-V in C-PCM": 19.1}, "energy_without_thermal_terms_by_ωB97M-V_kJ_per_mol": -64.3, "note": "It's the same molecule as intermediate 1, but for its conformer and any protons away from the centre, with a like group named as the one that leaves. So no saddle need be crossed between them.", "centre": "Si2", "centre's_charge": 1.92, "centre's_neighbours": [{"atoms": "Si2–O5", "group": "OH, which leaves", "length_ang": 1.681, "bond_order": 0.67, "charge": -0.89, "hydrogen_bonds_accepted": 1}, {"atoms": "Si2–O1", "group": "OH₂", "length_ang": 1.893, "bond_order": 0.39, "charge": -0.73, "hydrogen_bonds_accepted": 0, "angle_from_the_leaving_atom": 88}, {"atoms": "Si2–O3", "group": "OH", "length_ang": 1.65, "bond_order": 0.74, "charge": -0.94, "hydrogen_bonds_accepted": 0, "angle_from_the_leaving_atom": 119}, {"atoms": "Si2–O4", "group": "OH", "length_ang": 1.669, "bond_order": 0.7, "charge": -0.93, "hydrogen_bonds_accepted": 0, "angle_from_the_leaving_atom": 119}, {"atoms": "Si2–F7", "group": "F", "length_ang": 1.704, "bond_order": 0.51, "charge": -0.65, "hydrogen_bonds_accepted": 0, "angle_from_the_leaving_atom": 93}]}, "intermediate 1", "saddle 2", "the products' complex"], "barrier_at_25_C_kJ_per_mol": {"ωB97M-V": 48.5, "PBE0-D3(BJ)": 50.5, "r²SCAN-D4": 40.3, "LC-ωPBE-D3(BJ)": 55.8, "CCSD(T)": 56.7, "ωB97M-V in C-PCM": 54.9}}, "net_reaction": {"about": "That bond's reaction with the neutral reagent, between separate molecules in the continuum with no explicit water, each at 1 mol/L but for water, which is pure. Against eight measured equilibria, ωB97M-V's net reactions are 28 kJ/mol (109%) too favourable for the four in which HF replaces a borate's OH, and 6 (47%) off on average for the rest. Against the NBS tables (Wagman et al., J. Phys. Chem. Ref. Data 11, Suppl. 2, 1982), ωB97M-V in SMD hydrates a lone HF 14 kJ/mol (43%) too weakly, and a water 4 kJ/mol (16%) too strongly, which by itself makes the side with HF too high.", "smiles": "F + O[Si](O)(O)O >> O + O[Si](O)(O)F", "free_energy_at_25_C_kJ_per_mol": {"ωB97M-V": -34.2, "PBE0-D3(BJ)": -32.8, "r²SCAN-D4": -36.2, "LC-ωPBE-D3(BJ)": -33.0, "CCSD(T)": -35.1, "ωB97M-V in C-PCM": -31.8}, "energy_without_thermal_terms_by_ωB97M-V_kJ_per_mol": -40.0}, "starts_in_the_search": 8866, "series": ["Si–OH, with OH or OSiH₃ on the centre, in which what changes is the number of OSiH₃ groups on the centre", "Si–OH, with OH or F on the centre, in which what changes is the number of F groups on the centre", "Si(OH)₃ bound to a precursor's leftover group, in which what changes is the group that leaves", "Si–OH, with OH or CH₃ on the centre, in which what changes is the number of CH₃ groups on the centre", "Si(OH)₃–OH with each etchant"], "structures_ang": {"the separate cluster": ["O -0.570 -1.533 0.011", "Si 0.000 -0.001 0.001", "O -1.111 1.107 -0.460", "O 1.263 -0.134 -1.029", "O 0.416 0.558 1.480", "H -1.345 -1.737 0.555", "H -1.536 1.007 -1.324", "H 1.793 0.654 -1.218", "H 1.091 0.079 1.984"], "the reactants' complex": ["O -2.264 -0.259 2.882", "Si -1.231 0.163 1.684", "O -0.047 1.090 2.333", "O -2.055 0.936 0.508", "O -0.541 -1.214 1.116", "F -1.537 -2.181 -1.057", "F -0.491 1.520 -1.459", "F 2.140 -1.558 -2.008", "O 1.510 1.781 0.160", "O -0.353 -0.738 -2.488", "O 2.061 -0.858 0.260", "H -2.748 0.439 3.349", "H 0.595 1.463 1.682", "H -1.515 1.210 -0.290", "H -0.968 -1.646 0.321", "H -0.398 0.208 -2.085", "H 2.121 -1.261 -0.984", "H 2.072 2.554 0.005", "H 0.801 1.785 -0.545", "H -0.952 -1.452 -1.798", "H 0.592 -1.025 -2.422", "H 2.044 0.135 0.223", "H 1.164 -1.090 0.612"], "saddle 1": ["O 0.010 -1.996 -0.529", "Si -0.724 -0.802 0.341", "O -2.081 -1.111 1.223", "O 0.268 0.401 0.878", "O -1.541 -0.060 -0.954", "F 0.175 -1.910 2.012", "F -2.860 1.927 -0.684", "F 2.418 -2.115 2.599", "O -0.085 0.358 -3.177", "O -0.378 2.934 0.114", "O 3.029 0.012 0.836", "H 0.545 -2.600 0.006", "H -1.892 -1.535 2.073", "H 0.059 1.317 0.559", "H 2.066 0.209 0.798", "H 0.613 1.010 -3.005", "H -1.290 2.796 -0.213", "H -1.001 0.076 -1.778", "H -2.328 1.053 -0.799", "H 0.119 3.245 -0.658", "H 0.394 -0.446 -3.437", "H 1.422 -2.020 2.344", "H 3.063 -0.743 1.453"], "intermediate 1": ["O 1.775 -0.777 1.949", "Si 1.112 0.593 1.265", "O -0.009 1.506 2.059", "O 1.430 0.934 -0.350", "O -0.242 -0.585 0.663", "F 2.385 1.588 1.806", "F -2.162 0.336 -0.743", "F -1.679 0.102 -3.003", "O -2.744 1.163 1.732", "O 0.986 -0.625 -2.580", "O 0.574 -2.629 -0.788", "H 2.617 -0.612 2.398", "H -0.968 1.305 1.969", "H 2.147 1.575 -0.476", "H 0.086 -1.414 0.195", "H -0.976 -0.209 0.087", "H -1.915 0.215 -2.001", "H -2.705 0.938 0.775", "H -3.166 2.034 1.772", "H 1.167 -0.022 -1.821", "H 0.076 -0.393 -2.854", "H 1.424 -3.000 -0.508", "H 0.788 -2.025 -1.548"], "saddle 2": ["O -3.023 0.199 -1.491", "Si -2.098 -0.365 -0.251", "O -1.187 -1.720 -0.492", "O -1.642 0.668 0.940", "O -0.452 0.536 -1.472", "F -3.349 -1.054 0.580", "F 2.245 0.386 1.674", "F 2.893 -1.220 0.163", "O 1.538 -1.159 -2.168", "O 0.024 -0.557 2.977", "O 0.636 2.087 0.482", "H -2.524 0.663 -2.179", "H -1.573 -2.532 -0.131", "H -0.880 1.280 0.807", "H 0.815 3.015 0.691", "H 2.123 -0.755 -2.827", "H 2.594 -0.468 0.870", "H 0.041 1.226 -0.973", "H 0.244 -0.117 -1.755", "H -0.669 -0.208 2.384", "H 0.856 -0.248 2.557", "H 2.073 -1.197 -1.341", "H 1.316 1.540 0.956"], "the products' complex": ["O -0.638 2.015 0.687", "Si -1.530 1.445 -0.540", "O -1.019 1.846 -2.022", "O -1.758 -0.165 -0.458", "O 1.181 0.587 -2.852", "F -2.950 2.192 -0.375", "F 1.927 -1.392 0.932", "F 0.483 -2.003 2.615", "O 0.534 -1.596 -1.364", "O -2.009 -1.251 1.934", "O 1.904 1.250 0.745", "H 0.321 1.734 0.747", "H -0.183 1.418 -2.369", "H -1.879 -0.587 0.445", "H 1.972 1.004 -2.479", "H 1.062 -0.254 -2.334", "H 1.164 -1.724 1.837", "H -0.326 -1.214 -1.089", "H 1.076 -1.570 -0.542", "H -1.115 -1.563 2.211", "H -2.567 -2.044 1.931", "H 1.956 0.266 0.840", "H 2.395 1.608 1.500"], "saddle 3": ["O 0.686 0.131 -3.103", "Si -0.039 -0.741 -1.885", "O -1.182 0.352 -1.375", "O 1.328 -0.935 -0.963", "O -0.607 -2.063 -2.691", "F -0.899 -1.878 -0.151", "F -1.850 1.245 2.260", "F 1.768 -0.080 2.684", "O -0.324 2.441 0.305", "O -0.784 -0.877 2.182", "O 2.015 1.169 0.673", "H 0.101 0.485 -3.787", "H -1.763 -0.026 -0.696", "H 1.164 -1.536 -0.218", "H -1.063 -2.680 -2.096", "H -1.387 0.288 2.216", "H 1.897 0.497 1.804", "H -0.623 1.840 -0.413", "H -0.874 2.155 1.067", "H -0.822 -1.280 1.254", "H 0.163 -0.697 2.375", "H 1.906 0.470 -0.017", "H 1.188 1.724 0.577"], "intermediate 2": ["O 0.335 -0.812 1.949", "Si -1.067 -1.023 1.026", "O -1.901 0.343 0.482", "O -1.641 -2.565 0.709", "O -0.110 -1.041 -0.465", "F -2.015 -1.021 2.475", "F 1.512 -2.766 -0.861", "F -2.003 2.282 -3.317", "O -0.968 2.290 -1.127", "O 1.528 1.209 -1.119", "O 2.585 0.547 1.276", "H 0.163 -0.752 2.900", "H -2.553 0.674 1.118", "H 0.353 -0.211 -0.706", "H 0.814 -2.027 -0.680", "H -1.341 -2.933 -0.133", "H -1.565 2.269 -2.401", "H -1.369 1.589 -0.546", "H -0.022 2.018 -1.193", "H 2.040 1.020 -0.290", "H 2.110 0.986 -1.861", "H 1.797 0.006 1.541", "H 3.319 -0.083 1.223"], "saddle 4": ["O 1.433 0.295 -0.590", "Si 0.770 1.533 0.555", "O 2.148 2.443 0.276", "O 0.775 0.387 1.797", "O -0.606 1.685 -0.379", "F -1.034 0.606 -2.898", "F 0.148 2.719 1.641", "F -1.746 -1.444 -2.083", "O 0.029 -2.221 1.711", "O -2.684 -0.201 0.217", "O 0.446 -1.900 -0.864", "H 2.395 0.188 -0.545", "H 2.177 3.262 0.791", "H 0.467 0.754 2.639", "H 0.697 -2.763 2.158", "H -0.591 1.290 -1.273", "H 0.241 -2.178 0.080", "H 0.915 -0.847 -0.747", "H 0.326 -1.282 1.831", "H -2.464 -0.741 -0.569", "H -2.034 0.529 0.162", "H -0.435 -1.790 -1.342", "H -1.375 -0.325 -2.569"], "intermediate 3": ["O 0.527 -0.627 0.287", "Si 1.118 1.048 0.943", "O 2.313 1.092 -0.193", "O 1.306 0.235 2.388", "O -0.396 1.658 0.542", "F -0.169 -0.862 -2.157", "F 1.625 2.533 1.608", "F -2.452 -0.488 -2.373", "O -1.540 -1.713 1.510", "O -2.807 0.347 0.269", "O 2.490 -0.629 -2.349", "H -0.195 -1.075 0.826", "H 2.376 0.395 -0.885", "H 1.597 0.806 3.113", "H -1.563 -1.586 2.471", "H -0.502 2.597 0.751", "H 1.524 -0.798 -2.430", "H 0.238 -0.689 -0.674", "H -2.147 -1.020 1.138", "H -2.813 0.064 -0.668", "H -1.974 0.869 0.353", "H 2.882 -1.498 -2.172", "H -1.434 -0.658 -2.300"]}, "run_times": ["search by a learned potential (OrbMol-v2) plus a model of solvation, 3 runs (14 to 23 atoms): 235 to 1,270 s each on 16 vCPUs (AMD EPYC).", "convergence of saddles, with the descents to their ends, by B3LYP-D4 in C-PCM water, in PySCF, 4 runs (23 atoms): 408 to 507 s each on 8 vCPUs (AMD EPYC).", "relaxation of the lowest candidates by B3LYP-D4 in C-PCM water, in PySCF, 7 runs (23 atoms): 169 to 532 s each on 8 vCPUs (AMD EPYC).", "vibrations by B3LYP-D4 in C-PCM water, in PySCF, 10 runs (23 atoms): 447 to 1,010 s each on 16 vCPUs (AMD EPYC, Intel Xeon).", "def2-TZVPD single points in PySCF, in four functionals in SMD water, and in ωB97M-V also in C-PCM and a vacuum, 16 runs (2 to 23 atoms): 11 to 806 s each on 4 vCPUs (AMD EPYC, Intel Xeon).", "search by a learned potential (OrbMol-v2) plus a model of solvation, 4 runs (2 to 9 atoms): 10 to 208 s each on 4 vCPUs (AMD EPYC).", "relaxation of the lowest candidates by B3LYP-D4 in C-PCM water, in PySCF, 9 runs (2 to 14 atoms): 12 to 152 s each on 4 vCPUs (AMD EPYC).", "vibrations by B3LYP-D4 in C-PCM water, in PySCF, 6 runs (2 to 14 atoms): 7 to 282 s each on 4 vCPUs (AMD EPYC)."]}